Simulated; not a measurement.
{"formula": "Ni4S", "space_group": "P-42_1c", "property": "plasma frequency and Fermi velocity", "method": {"name": "r²SCAN", "program": "The DFT code and BoltzTraP2 26.3.1", "known_error": "In our tests on 28 metals, its plasma frequencies missed the measured ones by 13% in the median and were mostly too high, most of all in the magnets Fe and FeSn, at 1.7 and 2.6 times the measured."}, "notes": ["BoltzTraP2 interpolated the bands from 1144 irreducible k-points. The sums over the Fermi surface are at 300 K, without spin–orbit coupling. The plasma frequency is Drude's, unscreened. All electrons are taken to have one mean free path λ, which isn't calculated. Correlations that make electrons heavier are left out."], "structure": {"cell": {"a": 4.644, "c": 5.047}, "sites": [["Ni", "8e", 0.1391, 0.2606, 0.3406], ["S", "2a", 0, 0, 0]], "relaxed_in": "r²SCAN", "starting_structure": "a calculated one from the Alexandria database"}, "values": {"plasma_frequency_eV": 2.14, "rms_fermi_velocity_1e5_m_per_s": 1.62, "resistivity_times_mean_free_path_1e-16_ohm_m2": 19.0, "lowest_plasma_frequency_eV": 1.91, "highest_plasma_frequency_eV": 2.24, "resistivity_times_mean_free_path_along_best_axis_1e-16_ohm_m2": 16.4, "resistivity_times_mean_free_path_along_worst_axis_1e-16_ohm_m2": 27.8}, "ground_state": {"method": "r²SCAN", "program": "dft", "energy_above_hull_meV_per_atom": 106, "magnetic_order": "none"}, "notes_on_the_results": {"notes": ["The plasma frequency is 2.24 eV in the ab plane and 1.91 along c, with a root mean square of 2.14. On their own k-mesh, these sums have 0.73 states per eV and atom at the Fermi level.", "The resistivity times λ is 16.4 × 10⁻¹⁶ Ω m² in the ab plane and 27.8 along c, with a harmonic mean of 19.0."]}, "run_times": {"this_property": ["r²SCAN single point with band energies (10 atoms, 392 k-points, bands at 80 k-points): 18 s on 4 vCPUs (AMD EPYC).", "r²SCAN single point with band energies, 8 runs (10 atoms, 392 k-points): from 10 s (bands at 180 k-points) to 23 s (bands at 320 k-points) on 16 vCPUs (AMD EPYC), summing to 2.1 min.", "BoltzTraP2, band interpolation and Boltzmann transport, 4 runs (10 atoms, 8 bands): from 5 s (180 irreducible k-points) to 13 s (1,144 irreducible k-points) on 4 vCPUs (AMD EPYC), summing to 32 s.", "Together these used 37 vCPU-minutes."]}}